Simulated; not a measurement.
{"formula": "Ti3ZnAl", "space_group": "Cmcm", "property": "Bader charges", "method": {"name": "r²SCAN, with Bader's analysis of the density", "program": "our DFT code", "known_error": "In our tests on over 100 crystals, our DFT code's and VASP's mean charges of an element differed by 0.01 e in the median, and by about 0.3 e at most, in perchlorates, where our DFT code's match a calculation with all the electrons."}, "notes": ["Sites are numbered by element in the order of the structure's list, and are given only where an element's atoms differ by 0.05 e or more.", "A Bader charge is not an oxidation state: in a salt it's usually smaller, and in an alloy it also counts how the atoms share the space.", "Our own script averages the atoms' charges, and gives any maximum of the density on a bond between two like atoms of a non-metal or metalloid to those atoms.", "Electrons between the atoms, as in an electride, count as an atom's unless the density has a maximum there.", "The remaining notes are on the crystal's structure and ground state.", "r²SCAN can give a metal moments that are too large, or that the real one lacks, and can choose the wrong order."], "structure": {"cell": {"a": 3.889, "b": 21.329, "c": 3.891}, "sites": [["Ti", "4c", 0, 0.0516, 0.25], ["Ti", "4c", 0, 0.2503, 0.25], ["Ti", "4c", 0, 0.4476, 0.25], ["Zn", "4c", 0, 0.8477, 0.25], ["Al", "4c", 0, 0.652, 0.25]], "relaxed_in": "r²SCAN", "starting_structure": "a calculated one from the Alexandria database"}, "values": {"mean_charges_e": {"Ti": 0.59, "Zn": -1.27, "Al": -0.5}, "charges_of_unlike_sites_e": {"Ti1": 0.42, "Ti2": 0.89, "Ti3": 0.46}, "mean_basin_volumes_Å3": {"Ti": 14.1, "Zn": 20.2, "Al": 18.3}}, "ground_state": {"method": "r²SCAN", "program": "our DFT code", "energy_above_hull_meV_per_atom": 23, "magnetic_order": "antiferromagnetic"}, "run_times": {"this_property": ["Our DFT code, r²SCAN single point with Bader charges (20 atoms, 308 k-points, spin-polarised): 57 s on 16 vCPUs (AMD EPYC)."]}}